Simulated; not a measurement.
{"formula": "Mn4Co8GaSi3", "space_group": "R-3m", "property": "plasma frequency and Fermi velocity", "method": {"name": "r²SCAN", "program": "The DFT code and BoltzTraP2 26.3.1", "known_error": "In our tests on 28 metals, its plasma frequencies missed the measured ones by 13% in the median and were mostly too high, most of all in the magnets Fe and FeSn, at 1.7 and 2.6 times the measured."}, "notes": ["BoltzTraP2 interpolated the bands from 6860 irreducible k-points. The sums over the Fermi surface are at 300 K, without spin–orbit coupling. The plasma frequency is Drude's, unscreened. All electrons are taken to have one mean free path λ, which isn't calculated. Correlations that make electrons heavier are left out.", "These are the figures of the magnetic order that is given, and can change much with that order.", "The remaining notes are on the crystal's structure and ground state.", "r²SCAN can give a metal moments that are too large, or that the real one lacks, and can choose the wrong order."], "structure": {"cell": {"a": 3.962, "c": 38.84}, "sites": [["Mn", "6c", 0, 0, 0.1254], ["Mn", "6c", 0, 0, 0.3751], ["Co", "6c", 0, 0, 0.0642], ["Co", "6c", 0, 0, 0.1875], ["Co", "6c", 0, 0, 0.3109], ["Co", "6c", 0, 0, 0.4379], ["Ga", "3a", 0, 0, 0], ["Si", "3b", 0, 0, 0.5], ["Si", "6c", 0, 0, 0.2498]], "relaxed_in": "r²SCAN", "starting_structure": "a calculated one, made by putting other elements into a structure from the Materials Project or the Crystallography Open Database and relaxing it with the learned potential PET-OMat"}, "values": {"plasma_frequency_eV": 3.6, "rms_fermi_velocity_1e5_m_per_s": 3.83, "resistivity_times_mean_free_path_1e-16_ohm_m2": 16.0, "lowest_plasma_frequency_eV": 3.33, "highest_plasma_frequency_eV": 3.73, "resistivity_times_mean_free_path_along_best_axis_1e-16_ohm_m2": 14.6, "resistivity_times_mean_free_path_along_worst_axis_1e-16_ohm_m2": 19.8, "spin_polarisation_of_current_percent": 97}, "ground_state": {"method": "r²SCAN", "program": "dft", "energy_above_hull_meV_per_atom": 0, "magnetic_order": "ferromagnetic"}, "notes_on_the_results": {"notes": ["The plasma frequency is 3.73 eV in the ab plane and 3.33 along c, with a root mean square of 3.60.", "The resistivity times λ is 14.6 × 10⁻¹⁶ Ω m² in the ab plane and 19.8 along c, with a harmonic mean of 16.0.", "The mean plasma frequency is 3.58 eV for the majority spin and 0.43 eV for the minority spin, which add in squares. In these sums the two spins have 0.34 and 0.03 states per eV and atom, with root-mean-square velocities of 3.97 and 1.58 × 10⁵ m/s. With one relaxation time, the current's spin polarisation is 97%, in favour of the majority spin."]}, "run_times": {"this_property": ["r²SCAN single point with band energies, 48 runs (16 atoms, 1,352 k-points, spin-polarised): from 37 s (bands at 49 k-points) to 2.5 min (bands at 312 k-points) on 16 vCPUs, summing to 58 min.", "BoltzTraP2, band interpolation and Boltzmann transport, 5 runs (16 atoms): from 8 s (15 bands, 49 irreducible k-points) to 45 s (16 bands, 2,475 irreducible k-points) on 4 vCPUs (Intel Xeon), summing to 87 s.", "BoltzTraP2, band interpolation and Boltzmann transport (16 atoms, 16 bands, 6,860 irreducible k-points): 4.9 min on 32 vCPUs (AMD EPYC).", "Together these used 18 vCPU-hours."]}}